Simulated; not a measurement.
{"formula": "SrCuSbS3", "space_group": "P2_1/m", "property": "relaxed structure and formation energy", "method": {"name": "r²SCAN", "program": "dft", "known_error": "On compounds other than oxides and halides in our tests, it missed measured formation enthalpies by 0.06 eV per atom and volumes by 1.6% on average. Its competing phases and elements may have used any of our builds. Put on one zero, their energies agreed within 0.13 meV per atom in nine of ten, but about one magnetic run in fifty ended in another state."}, "notes": ["A learned potential took the relaxation's first steps, and DFT finished it. No distortion of lower symmetry was looked for, except any that an order of spins or orbitals brings, so the crystal may be unstable against one.", "The values with spin–orbit coupling rest on a further run, with no atom moved. All the others leave it out.", "The hull is built from a list of measured and predicted phases of these elements, in the same method. Most of those were relaxed by a learned potential and then loosely by DFT, which in a few left the potential's cell as it was.", "In our tests the cohesive energies of 22 transition metals missed by 0.4 eV per atom on average, and a compound carries its elements' errors in proportion.", "A label such as S1 counts that element's sites, in the structure's order.", "r²SCAN puts Cu's and Ag's filled d levels too high, so such a compound's gap is typically 0.6 to 1.1 eV too narrow, and can close."], "values": {"formation_energy_eV_per_atom": -0.967, "energy_above_hull_meV_per_atom": 85, "cohesive_energy_eV_per_atom": 3.82, "band_gap_eV": 1.05, "gap_is_direct": false, "least_direct_gap_eV": 1.07, "density_g_per_cm3": 4.46, "volume_Å3_per_atom": 22.91, "magnetic_order": "none", "formation_energy_with_spin_orbit_eV_per_atom": -0.961, "band_gap_with_spin_orbit_eV": 0.96, "least_direct_gap_with_spin_orbit_eV": 0.99, "dimensions_of_bonding": 3, "is_polar": false, "nearest_neighbours_Å": {"Cu–S": 2.38, "Sb–S": 2.74, "Sr–S": 3.03}, "neighbours": {"Sr": "7 S at 3.03 to 3.13 Å", "Cu": "4 S (2 at 2.38 and 2 at 2.40 Å) and 2 Cu at 2.62 Å [CuS₄ tetrahedron, angles 102 to 113°]", "Sb": "6 S (1 at 2.74, 3 at 2.76 and 2 at 2.77 Å) [SbS₆ octahedron, angles 88 to 95°]", "S1": "1 Cu at 2.38 Å, 2 Sb at 2.76 Å and 3 Sr (2 at 3.10 and 1 at 3.13 Å)", "S2": "3 Sb (1 at 2.76 and 2 at 2.77 Å) and 2 Sr at 3.05 Å", "S3": "3 Cu (1 at 2.38 and 2 at 2.40 Å), 1 Sb at 2.74 Å and 2 Sr at 3.03 Å"}, "shortest_distances_of_other_pairs_Å": {"Sr–Cu": 3.28, "Cu–Sb": 3.3, "Sr–Sr": 3.93, "Sb–Sb": 3.93}, "lowest_mixture_of_other_formulas": [{"formula": "Cu9Sb4S12", "space_group": "R3", "share_of_atoms": 0.463, "formation_energy_eV_per_atom": -0.347, "structure_is_by_analogy": true}, {"formula": "Sr2Sb2S5", "space_group": "P2_1/c", "share_of_atoms": 0.333, "formation_energy_eV_per_atom": -1.305, "structure_is_by_analogy": true}, {"formula": "SrS", "space_group": "Fm-3m", "share_of_atoms": 0.185, "formation_energy_eV_per_atom": -2.464, "structure_is_from": "the Materials Project"}, {"formula": "Sb", "share_of_atoms": 0.018}], "energy_above_that_mixture_meV_per_atom": 85}, "structure": {"cell": {"a": 8.35, "b": 3.933, "c": 8.609, "beta": 103.45}, "sites": [["Sr", "2e", 0.183, 0.25, 0.2393], ["Cu", "2e", 0.0802, 0.25, 0.5842], ["Sb", "2e", 0.6675, 0.25, 0.1638], ["S", "2e", 0.1089, 0.25, 0.8659], ["S", "2e", 0.5661, 0.25, 0.8347], ["S", "2e", 0.7895, 0.25, 0.4878]], "relaxed_in": "r²SCAN", "before_relaxation": {"source": "a calculated one from the Alexandria database", "space_group": "P2_1/m", "cell": {"a": 8.378, "b": 3.949, "c": 8.65, "beta": 103.19}, "sites": [["Sr", "2e", 0.1816, 0.25, 0.2396], ["Cu", "2e", 0.0816, 0.25, 0.586], ["Sb", "2e", 0.6674, 0.25, 0.1634], ["S", "2e", 0.1093, 0.25, 0.8673], ["S", "2e", 0.5676, 0.25, 0.8368], ["S", "2e", 0.7888, 0.25, 0.4891]]}}, "notes_on_the_results": {"notes": ["Through its 7 S, Sr shares faces with 2 Sr, edges with 2 Sr, 3 Cu and 4 Sb, and corners with 3 Cu and 6 Sb. Through its 4 S, Cu shares edges with 3 Sr, 2 Cu and 2 Sb, and corners with 3 Sr, 2 Cu (Cu–S–Cu 110°) and 1 Sb. Through its 6 S, Sb shares edges with 4 Sr, 2 Cu and 4 Sb, and corners with 6 Sr and 1 Cu.", "The formation energy is relative to fcc Sr (ferromagnetic in r²SCAN, unlike the real metal; the moments lower that metal by about 8 meV per Sr atom), fcc Cu, rhombohedral Sb and orthorhombic S₈.", "Another structure of this formula, one built by analogy with a form of BaCuSbS₃, in space group Pbam, lies 82 meV per atom below the crystal. That structure has a formation energy of −1.049 eV per atom and 23.5 Å³ per atom, and is listed with 48 atoms in its primitive cell. On its own mesh of k-points, that structure's gap is 1.3 eV in r²SCAN.", "No moments survive from a start with parallel spins.", "The band gap is indirect, from the zone-boundary point k = (0, 0, 0.5) to a point near k = (0.51, 0, −0.16). The least direct gap lies at a point near k = (0.53, 0, −0.27). Here k is in the reciprocal axes of the conventional cell."]}, "run_times": {"relaxation_and_ground_state": ["The learned potential PET-MAD, first guess at the structure, which DFT may not use (12 atoms): 12 s on 4 vCPUs (AMD EPYC).", "r²SCAN single point, 3 runs (12 atoms): from 10 s (30 k-points) to 21 s (150 k-points) on 4 vCPUs (AMD EPYC), summing to 44 s.", "r²SCAN relaxation (12 atoms, 72 k-points, 10 steps): 14 s on 16 vCPUs (AMD EPYC).", "r²SCAN single point with band energies (12 atoms, 36 k-points, bands at 83 k-points): 8 s on 16 vCPUs (AMD EPYC).", "r²SCAN single point with band energies, 3 runs (12 atoms, 36 k-points): from 11 s (bands at 10 k-points) to 17 s (bands at 42 k-points) on 4 vCPUs (AMD EPYC), summing to 40 s.", "r²SCAN+SOC single point with band energies (12 atoms, 30 k-points, bands at 12 k-points): 10 s on 16 vCPUs (AMD EPYC).", "Together these used 15 vCPU-minutes."]}}